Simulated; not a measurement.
{"formula": "MnAl2I4Br4", "space_group": "C2/m", "property": "magnetic ground state among collinear orders", "method": {"name": "r²SCAN+U+rVV10 (U = 1.7 eV on Mn)", "program": "dft", "known_error": "On oxides and halides with a U in our tests, it told rightly whether a magnet has a net moment or is an antiferromagnet in 158 of 184, missed measured ordered moments by 0.3 μB on average, and gave an order to 10 of 11 that really have none. Its competing phases and elements may have used any of our builds. Put on one zero, their energies agreed within 0.13 meV per atom in nine of ten, but about one magnetic run in fifty ended in another state."}, "notes": ["The moments are spins alone, and a site's is that within a sphere whose radius is about 0.4 of its atom's shortest bond.", "The values with spin–orbit coupling rest on a further run, with no atom moved and the spins started along c. All the others leave it out.", "In our tests on five chlorides and bromides, the gap in r²SCAN with a U was up to 1.5 eV too narrow."], "caution": "Some of these results are doubtful; see the notes after them.", "structure": {"cell": {"a": 13.934, "b": 8.36, "c": 6.607, "beta": 95.27}, "sites": [["Mn", "2a", 0, 0, 0], ["Al", "4i", 0.1796, 0, 0.6256], ["I", "8j", 0.0925, 0.2396, 0.7696], ["Br", "4i", 0.1651, 0, 0.271], ["Br", "4i", 0.3399, 0, 0.724]], "relaxed_in": "r²SCAN+U+rVV10 (U = 1.7 eV on Mn)", "starting_structure": "a calculated one from the Open Quantum Materials Database"}, "values": {"magnetic_order": "antiferromagnetic", "kind_of_order_is_decided_in_this_method": true, "net_moment_μB_per_formula_unit": 0.0, "site_moments_μB": {"Mn": [4.59, -4.59]}, "with_spin_orbit": {"sizes_of_spin_moments_μB": {"Mn": 4.59}}, "without_it_on_the_same_k_points": {"sizes_of_spin_moments_μB": {"Mn": 4.59}}, "list_of_orders": [{"order": "the ground state's order (spins opposed in all of the Mn–Mn pairs at 6.61 Å and half at 8.12 Å)", "energy_meV_per_magnetic_atom": -0.6}, {"order": "spins opposed in all of the Mn–Mn pairs at 6.61 Å and all at 8.12 Å", "energy_meV_per_magnetic_atom": -0.6}, {"order": "spins opposed in none of the Mn–Mn pairs at 6.61 Å and half at 8.12 Å", "energy_meV_per_magnetic_atom": -0.3}, {"order": "spins opposed in all of the Mn–Mn pairs at 6.61 Å and none at 8.12 Å", "energy_meV_per_magnetic_atom": -0.3}, {"order": "parallel spins", "energy_meV_per_magnetic_atom": 0}]}, "ground_state": {"method": "r²SCAN+U+rVV10", "program": "dft", "energy_above_hull_meV_per_atom": 9}, "notes_on_the_results": {"notes": ["By their coarse meshes of k-points, the list's energies can be several meV off.", "The lowest orders that were compared lie within 1 meV per magnetic atom of each other, so in this method the crystal would order only below about 10 K, if at all, unless other pairs of spins couple more strongly.", "The crystal's relaxation moved far from the starting structure.", "Spins are opposed in all of the Mn–Mn pairs at 6.61 Å and in half at 8.12 Å. The spins form alternating (1 1 −1) layers, 5.0 Å apart. With its spins parallel, the net moment is 5.00 μB per formula unit, which counts the spin outside the spheres too.", "This is the lowest state found from ten collinear starts. The list's distances and energies, per Mn, are from rougher runs with fewer k-points, on the structure relaxed from parallel spins. With the full k-points, and relaxed only where that promised a gain, this state lies 0.6 meV per Mn below parallel spins. Relaxing this order promised next to no gain, so its structure is the one to which the parallel start relaxed. The list leaves out further states, from −0.3 up."]}}